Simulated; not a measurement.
{"formula": "WFeSn", "space_group": "F-43m", "property": "relaxed structure and formation energy", "method": {"name": "r²SCAN", "program": "our DFT code", "known_error": "On alloys and other crystals with few anions or none in our tests, it missed measured formation enthalpies by 0.05 eV per atom and volumes by 1.5% on average. Its competing phases and elements may have used any of our builds. Put on one zero, their energies agreed within 0.13 meV per atom in nine of ten, but about one magnetic run in fifty ended in another state."}, "notes": ["A learned potential took the relaxation's first steps, and DFT finished it. No distortion of lower symmetry was looked for, except any that an order of spins or orbitals brings, so the crystal may be unstable against one.", "The values with spin–orbit coupling rest on a further run, with no atom moved. All the others leave it out. In our tests on six compounds, our DFT code and VASP differed by 0.01 eV per atom on average in the coupling's effect on the formation energy.", "The hull is built from a list of measured and predicted phases of these elements, in the same method. Most of those were relaxed by a learned potential and then loosely by DFT, which in a few left the potential's cell as it was.", "In our tests the cohesive energies of 22 transition metals missed by 0.4 eV per atom on average, and a compound carries its elements' errors in proportion.", "The formation energy is relative to bcc W, ferromagnetic bcc Fe and grey Sn.", "Our list of phases has no other structure of this formula, so none was compared.", "r²SCAN puts the magnetic metals Cr, Fe and Co too low in energy beside many of their compounds, so one that has been made can seem unstable, most of all where that element is among its competing phases. In our tests, the formation energies of CoSb, Co₂P, Zr₂Co, HfCo₂, FeGe, FeSi and Cr₃Si lay about 0.1 to 0.2 eV per atom above measured ones, but those of Pt's alloys with Cr or Fe (CrPt₃, FePt, FePt₃ and Fe₃Pt) lay about as far below.", "In an intermetallic compound, boride, carbide or silicide of a transition metal, the gap in r²SCAN can be too wide as well as too narrow."], "caution": "Some of these results are doubtful; see the notes after them.", "structure": {"cell": {"a": 5.844}, "sites": [["W", "4a", 0, 0, 0], ["Fe", "4c", 0.25, 0.25, 0.25], ["Sn", "4b", 0.5, 0.5, 0.5]], "relaxed_in": "r²SCAN", "before_relaxation": {"source": "a calculated one from the Open Quantum Materials Database", "space_group": "F-43m", "cell": {"a": 5.877}, "sites": [["W", "4a", 0, 0, 0], ["Fe", "4c", 0.25, 0.25, 0.25], ["Sn", "4b", 0.5, 0.5, 0.5]]}}, "values": {"formation_energy_eV_per_atom": 0.326, "energy_above_hull_meV_per_atom": 326, "cohesive_energy_eV_per_atom": 4.97, "band_gap_eV": 0.4, "gap_is_direct": false, "least_direct_gap_eV": 1.15, "density_g_per_cm3": 11.93, "volume_Å3_per_atom": 16.63, "magnetic_order": "none", "formation_energy_with_spin_orbit_eV_per_atom": 0.343, "band_gap_with_spin_orbit_eV": 0.39, "least_direct_gap_with_spin_orbit_eV": 1.08, "dimensions_of_bonding": 3, "is_polar": false, "nearest_neighbours_Å": {"Fe–Sn": 2.53, "W–Fe": 2.53}, "neighbours": {"W": "4 Fe at 2.53 Å and 6 Sn at 2.92 Å", "Fe": "4 Sn at 2.53 Å and 4 W at 2.53 Å", "Sn": "4 Fe at 2.53 Å and 6 W at 2.92 Å"}, "lowest_mixture_of_other_formulas": [{"formula": "Fe", "share_of_atoms": 0.333}, {"formula": "Sn", "share_of_atoms": 0.333}, {"formula": "W", "share_of_atoms": 0.333}], "energy_above_that_mixture_meV_per_atom": 326}, "notes_on_the_results": {"notes": ["With a gap as narrow as this crystal's, r²SCAN can put the wrong valley lowest, as it does in Ge.", "No moments survive from a start with parallel spins.", "The band gap is indirect, from L to X. The least direct gap lies at X."]}, "run_times": {"relaxation_and_ground_state": ["The learned potential PET-OMat, first guess at the structure, which DFT may not use (3 atoms): 8 s on 4 vCPUs (AMD EPYC).", "Our DFT code, r²SCAN single point, 4 runs (3 atoms): from 4 s (6×6×6 k-mesh) to 7 s (6×6×6 k-mesh, spin-polarised) on 4 vCPUs (Intel Xeon), summing to 23 s.", "Our DFT code, r²SCAN relaxation (3 atoms, 7×7×7 k-mesh, 5 steps): 6 s on 4 vCPUs (Intel Xeon).", "Our DFT code, r²SCAN single point with band energies, 2 runs (3 atoms, 432 k-points): 5 s (bands at 20 k-points) and 6 s (bands at 98 k-points) on 4 vCPUs (Intel Xeon).", "Our DFT code, r²SCAN+SOC single point with band energies (3 atoms, 6×6×6 k-mesh, bands at 9 k-points): 5 s on 4 vCPUs (Intel Xeon).", "Together these used 3.5 vCPU-minutes."]}}